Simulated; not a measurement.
{"formula": "Sr2PdPtZn", "space_group": "Imm2", "property": "plasma frequency and Fermi velocity", "method": {"name": "r²SCAN", "program": "The DFT code and BoltzTraP2 26.3.1", "known_error": "In our tests on 28 metals, its plasma frequencies missed the measured ones by 13% in the median and were mostly too high, most of all in the magnets Fe and FeSn, at 1.7 and 2.6 times the measured."}, "notes": ["BoltzTraP2 interpolated the bands from 298 irreducible k-points. The sums over the Fermi surface are at 300 K, without spin–orbit coupling. The plasma frequency is Drude's, unscreened. All electrons are taken to have one mean free path λ, which isn't calculated. Correlations that make electrons heavier are left out."], "structure": {"cell": {"a": 4.356, "b": 9.319, "c": 5.831}, "sites": [["Sr", "4d", 0, 0.3051, 0], ["Pd", "2a", 0, 0, 0.2483], ["Pt", "2a", 0, 0, 0.7506], ["Zn", "2b", 0, 0.5, 0.4936]], "relaxed_in": "r²SCAN", "starting_structure": "a calculated one from the Open Quantum Materials Database"}, "values": {"plasma_frequency_eV": 4.58, "rms_fermi_velocity_1e5_m_per_s": 6.51, "resistivity_times_mean_free_path_1e-16_ohm_m2": 15.9, "lowest_plasma_frequency_eV": 3.79, "highest_plasma_frequency_eV": 5.28, "resistivity_times_mean_free_path_along_best_axis_1e-16_ohm_m2": 12.6, "resistivity_times_mean_free_path_along_worst_axis_1e-16_ohm_m2": 22.3}, "ground_state": {"method": "r²SCAN", "program": "dft", "energy_above_hull_meV_per_atom": 0, "magnetic_order": "none"}, "notes_on_the_results": {"notes": ["The plasma frequency is 5.28 eV along a, 4.56 along c and 3.79 along b, with a root mean square of 4.58. On their own k-mesh, these sums have 0.45 states per eV and atom at the Fermi level.", "The resistivity times λ is 12.6 × 10⁻¹⁶ Ω m² along a, 15.6 along c and 22.3 along b, with a harmonic mean of 15.9."]}, "run_times": {"this_property": ["r²SCAN single point with band energies, 3 runs (5 atoms, 432 k-points): from 23 s (bands at 136 k-points) to 42 s (bands at 320 k-points) on 4 vCPUs (AMD EPYC), summing to 99 s.", "BoltzTraP2, band interpolation and Boltzmann transport, 2 runs (5 atoms, 4 bands): 8 s (136 irreducible k-points) and 8 s (298 irreducible k-points) on 4 vCPUs (Intel Xeon).", "Together these used 7.7 vCPU-minutes."]}}